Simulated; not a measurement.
{"formula": "NaAsS2", "space_group": "P2_1/c", "property": "an insulator's quasiparticle gap, as photoemission measures it", "method": {"name": "a repeat of G₀W₀, starting from the crystal as relaxed in r²SCAN", "program": "VASP 6.6.1", "settings": {"start": "r²SCAN"}, "as_run": ["G₀W₀ was repeated only on a coarser k-mesh and with the smaller bases, with no estimate of the repeat's own error. The corrections for finer meshes and for the largest basis are our DFT code's in both results, and are unchecked."], "by_quantity": ["band gap, least direct gap: G₀W₀ from r²SCAN"], "the_first_calculation_in_general": "One step of many-body perturbation theory corrects a starting functional's band edges for screened exchange and correlation. Excitons, phonons and spin–orbit coupling, which usually lower absorption edges, are left out. Started from r²SCAN it averaged 0.1 eV above 24 simple solids' measured gaps, and started from HSE06 0.3, scattering by 0.2. From r²SCAN, shallow filled d levels left gaps too narrow, by 1.4 eV in CuCl and 0.5 in ZnO, probably partly because our basis is incomplete. Our DFT code calculates the quasiparticle levels. Our own scripts extrapolate them in plane waves and k-points, interpolate the corrections onto the crystal's denser bands, and for heavy atoms may estimate spin–orbit coupling from its effect in r²SCAN."}, "caution": "Some of these results are doubtful; see the notes after them.", "structure": {"cell": {"a": 5.855, "b": 11.526, "c": 5.608, "beta": 90.65}, "sites": [["Na", "4e", -0.0013, 0.1248, 0.2631], ["As", "4e", 0.4423, 0.1444, 0.7499], ["S", "4e", 0.0725, 0.1258, 0.7644], ["S", "4e", 0.4942, 0.6606, 0.1605]], "relaxed_in": "r²SCAN", "starting_structure": "a measured one from the Crystallography Open Database"}, "values": {"band_gap_by_G₀W₀_from_r²SCAN_in_eV": 2.57, "least_direct_gap_by_G₀W₀_from_r²SCAN_in_eV": 2.57, "excess_of_the_least_direct_gap_over_the_band_gap_by_G₀W₀_from_r²SCAN_in_eV": 0}, "notes_on_the_results": {"notes": ["VASP repeated G₀W₀ from r²SCAN on the ground state's structure, with its own PAW files, on 2 k-points. A band edge lies off that mesh, so the two codes are taken to differ there as they do on it. VASP also repeated the runs that extrapolate the basis, up to a cutoff of 165 eV in the screening, on a coarse mesh. The corrections for finer meshes and higher cutoffs are our DFT code's.", "Band gap by G₀W₀: 2.57 eV with VASP's runs in place of those of our DFT code, against 2.52 from our DFT code alone.", "G₀W₀ was repeated only on a coarser k-mesh and with the smaller bases, with no estimate of the repeat's own error. The corrections for finer meshes and for the largest basis are our DFT code's in both results, and are unchecked."]}, "run_times": {"this_calculation": ["VASP, G₀W₀@r²SCAN quasiparticle energies with their ground state, 2 runs (16 atoms, 2 k-points): 8.0 min (1,008 bands, 105 eV screening cutoff) and 17 min (944 bands, 100 eV screening cutoff) on 16 vCPUs (AMD EPYC).", "VASP, G₀W₀@r²SCAN quasiparticle energies with their ground state (16 atoms, 2 k-points, 1,920 bands, 165 eV screening cutoff): 18 min on 60 vCPUs (Intel Xeon).", "Together these used 25 vCPU-hours."]}}